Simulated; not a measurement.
{"formula": "RbAuSe3", "space_group": "C2/c", "property": "relaxed structure and formation energy", "method": {"name": "r²SCAN+rVV10", "program": "dft"}, "notes": ["The values with spin–orbit coupling rest on a further run, with no atom moved. All the others leave it out.", "The hull is built from a list of measured and predicted phases of these elements, in the same method. Most of those were relaxed by a learned potential and then loosely by DFT, which in a few left the potential's cell as it was.", "In our tests the cohesive energies of 22 transition metals missed by 0.4 eV per atom on average, and a compound carries its elements' errors in proportion.", "A label such as Se1 counts that element's sites, in the structure's order.", "The formation energy is relative to bcc Rb, fcc Au and trigonal Se.", "Our list of phases has no other structure of this formula, so none was compared.", "The gap in r²SCAN+rVV10 is typically 20 to 30% too narrow, by our tests."], "values": {"formation_energy_eV_per_atom": -0.519, "energy_above_hull_meV_per_atom": 33, "cohesive_energy_eV_per_atom": 3.07, "band_gap_eV": 1.31, "gap_is_direct": false, "least_direct_gap_eV": 1.51, "density_g_per_cm3": 5.83, "volume_Å3_per_atom": 29.6, "magnetic_order": "none", "formation_energy_with_spin_orbit_eV_per_atom": -0.512, "band_gap_with_spin_orbit_eV": 1.3, "least_direct_gap_with_spin_orbit_eV": 1.48, "dimensions_of_bonding": 3, "is_polar": false, "nearest_neighbours_Å": {"Au–Se": 2.42, "Se–Se": 2.42, "Rb–Se": 3.38}, "neighbours": {"Rb": "8 Se at 3.38 to 3.81 Å and 1 Au at 3.40 Å [2 more Se at 4.03 Å]", "Au": "4 Se (2 at 2.42 and 2 at 3.02 Å, the nearest two 172° apart) [AuSe₄, with angles of 83, 102, 109 and 172°]", "Se1": "2 Se at 2.42 Å (105° apart) and 4 Rb (2 at 3.73 and 2 at 3.81 Å)", "Se2": "1 Se at 2.42 Å, 2 Au at 2.42 and 3.02 Å and 2 Rb at 3.38 and 3.51 Å"}, "lowest_mixture_of_other_formulas": [{"formula": "RbAuSe2", "space_group": "P4/mbm", "share_of_atoms": 0.8, "formation_energy_eV_per_atom": -0.691, "structure_is_by_analogy": true}, {"formula": "Se", "share_of_atoms": 0.2}], "energy_above_that_mixture_meV_per_atom": 33}, "structure": {"cell": {"a": 6.577, "b": 12.348, "c": 7.556, "beta": 105.26}, "sites": [["Rb", "4e", 0, 0.1604, 0.25], ["Au", "4e", 0, 0.4356, 0.25], ["Se", "4e", 0, 0.8023, 0.25], ["Se", "8f", 0.2427, 0.4217, 0.0591]], "relaxed_in": "r²SCAN+rVV10", "before_relaxation": {"source": "a calculated one, made by putting other elements into a structure from the Materials Project or the Crystallography Open Database and relaxing it with the learned potential PET-OMat", "space_group": "C2/c", "cell": {"a": 6.839, "b": 13.373, "c": 7.545, "beta": 108.14}, "sites": [["Rb", "4e", 0, 0.1461, 0.25], ["Au", "4e", 0, 0.4187, 0.25], ["Se", "4e", 0, 0.8035, 0.25], ["Se", "8f", 0.2322, 0.4132, 0.0621]]}}, "notes_on_the_results": {"notes": ["DFT reaches this structure both by itself and after a learned potential has taken the relaxation's first steps. No distortion of lower symmetry was looked for, except any that an order of spins or orbitals brings, so the crystal may be unstable against one.", "Through its 4 Se, Au shares edges with 2 Au. That count leaves out Rb.", "No moments survive from a start with parallel spins.", "The band gap is indirect, from a point near k = (0.38, 1, −0.38) to the zone-boundary point k = (0, 1, 0). The least direct gap lies at a point near k = (0.36, 1, −0.38). Here k is in the reciprocal axes of the conventional cell."], "on_the_method": {"known_error": "On compounds with a large volume per atom in our tests, it missed measured formation enthalpies by 0.06 eV per atom and volumes by 1.7% on average. Its competing phases and elements may have used any of our builds. Put on one zero, their energies agreed within 0.13 meV per atom in nine of ten, but about one magnetic run in fifty ended in another state."}}, "run_times": {"relaxation_and_ground_state": ["The learned potential PET-MAD, first guess at the structure, which DFT may not use (10 atoms): 18 s on 4 vCPUs (AMD EPYC).", "r²SCAN+rVV10 single point, 4 runs (10 atoms): from 12 s (40 k-points, spin-polarised) to 29 s (180 k-points) on 4 vCPUs (Intel Xeon), summing to 70 s.", "r²SCAN+rVV10 relaxation, 3 runs (10 atoms): from 16 s (3×3×3 k-mesh, 2 steps) to 26 s (40 k-points, 7 steps) on 4 vCPUs (Intel Xeon), summing to 63 s.", "r²SCAN+rVV10 single point with band energies, 4 runs (10 atoms, 40 k-points): from 12 s (bands at 11 k-points) to 52 s (bands at 28 k-points) on 4 vCPUs, summing to 1.8 min.", "r²SCAN+rVV10+SOC single point with band energies (10 atoms, 3×3×3 k-mesh, bands at 14 k-points): 11 s on 16 vCPUs (AMD EPYC).", "Together these used 20 vCPU-minutes."]}}